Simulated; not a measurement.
{"material": "amorphous Zn₇₆Sn₂₄ oxide", "family": "amorphous oxide semiconductors", "design": {"base": "Zn", "second": "Sn", "second_percent": 24, "third": null, "third_percent": 0, "fourth": null, "fourth_percent": 0}, "nominal_atomic_percent": {"O": 55.36, "Sn": 10.71, "Zn": 33.93}, "method": "The learned potential PET-MAD-S 1.6 cooled 6 melts of about 102 atoms (starting temperature 3100 to 3500 K) at 67 to 78 K/ps, with its pressure corrected to DFT's, to 45% of their starting temperature, and then to 300 K in a few ps. r²SCAN+rVV10 then relaxed each glass's atoms and volume at 0 K. Springs kept the hot anions from pairing. So fast a quench leaves more disorder than a real glass has, and the composition may really crystallise or unmix. VASP then calculated the cells in r²SCAN+rVV10 at one k-point, without spin. A cell counts as relaxed if no force is over 0.15 eV/Å. A learned potential proposes how the ions follow a strain or a field, and directions in which it slides are pinned. That can leave one cell's modulus a fifth too high. The moduli are Voigt's averages, an upper bound. Neighbours are counted within 1.32 times the cation's usual distance to its three nearest anions, and their means are over the cations. The mean bond length averages each kind of bond's median. The formation energy is from the elements' crystals and molecules, whose runs had their own cutoff and k-meshes, with no correction. The electrons' responses are plain r²SCAN's. ε∞ is from our DFT code, by perturbation theory on a 3×3×3 mesh, with the cells as VASP had relaxed them. The ions' part of κ is VASP's, with Born charges from a finite field at one k-point. The spectrum is VASP's, of independent electrons on a 3×3×3 mesh, with the empty bands raised by HSE06's shift. Tauc's line is fitted where α is 30,000 to 200,000 per cm, and no gap is given where it ends well below the cells' lowest transitions. The index is at 633 nm, from our DFT code's ε∞, with that spectrum's dispersion.", "check_against_measurements": {"summary": "Against measurements on dense films and bulk glasses of oxides and oxynitrides, this method's mean error, and its root-mean-square error in a change, were: density 1% low and 5% (45 cases); Young's modulus 18% low and 21% (29 cases); index 1% high and 3% (34 cases); dielectric constant κ 3% low and 37% (76 cases); Tauc gap 13% low and 23% (31 cases, and 1 with no value). Over amorphous materials of all sorts, they were 1% high and 2% for 50 bond lengths, and 1% high and 13% for 53 coordination numbers. No formation energy or thermal conductivity was compared. Those cases had ε∞ from VASP's finite field at one k-point, so the index and κ with our DFT code's ε∞ haven't been compared with measurements.", "properties": {"density": {"bar": "met", "least_change_taken_as_resolved": "12%"}, "Young's modulus": {"bar": "missed, with an error in a change of 21% (23% among films), against a bar of 11% and 64% for predicting no change", "least_change_taken_as_resolved": "26%"}, "refractive index": {"bar": "missed, with an error in a change of 4.1% among films, against a bar of 3.5% and 19% for predicting no change", "least_change_taken_as_resolved": "7%"}, "dielectric constant κ": {"bar": "missed, with an error in a change of 37% (45% among films), against a bar of 15% and 90% for predicting no change", "least_change_taken_as_resolved": "57%"}, "mean bond length": {"bar": "missed, with an error in a change of 2.7% among films, against a bar of 2% and 22% for predicting no change", "least_change_taken_as_resolved": "4%"}, "mean coordination number": {"bar": "missed, with an error in a change of 13% (15% among films), against a bar of 10% and 69% for predicting no change", "least_change_taken_as_resolved": "17%"}}}, "density_g_per_cm3": {"mean": 5.996, "standard_error": 0.034, "cells": 6}, "youngs_modulus_gpa": {"mean": 105.557, "standard_error": 3.561, "cells": 6}, "refractive_index": {"mean": 2.152, "standard_error": 0.007, "cells": 4}, "static_dielectric_constant": {"mean": 14.572, "standard_error": 0.255, "cells": 4}, "mean_coordination": {"mean": 4.628, "standard_error": 0.02, "cells": 6}, "mean_bond_length_angstrom": {"mean": 2.013, "standard_error": 0.001, "cells": 6}, "formation_energy_ev_per_atom": {"mean": -1.623, "standard_error": 0.007, "cells": 6}, "reuss_lower_bound_on_youngs_modulus_gpa": 99.089, "neighbours": {"O": {"Sn": {"number": 1.109, "median_distance_angstrom": 2.069}, "Zn": {"number": 2.621, "median_distance_angstrom": 1.99}}, "Sn": {"O": {"number": 5.712, "median_distance_angstrom": 2.069}}, "Zn": {"O": {"number": 4.284, "median_distance_angstrom": 1.99}}}, "notes_on_the_results": {"remarks": ["HSE06's highest filled and lowest empty levels at Γ, which may be a defect's, lie 2.37, 2.09, 2.46, 2.15 eV apart in the cells. It puts the six levels on each side of the gap 1.23 eV further apart, on average, than r²SCAN does.", "No Tauc gap is given, since the fitted line ends below the cells' lowest transitions.", "The cells' own indices are 2.156, 2.169, 2.148, 2.137, and those cells' mean density is 6.001 g/cm³."]}, "run_times": ["r²SCAN response to a field in our DFT code, 4 runs (101 to 103 atoms): 28 to 36 s each on one H100."]}